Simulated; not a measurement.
{"formula": "La2CoRuAl6", "space_group": "Fm-3m", "property": "magnetic moments under pressure", "method": {"name": "r²SCAN, from cells of slightly less and more volume with the shape and atoms relaxed, at 0 K", "program": "dft", "known_error": "In our tests of r²SCAN on three strongly magnetic metals, the net moment's fall with pressure was within 12% of the measured one in two of them, but three times too small in YFe₂, and in 29 crystals whose d ln m/d ln V was 1 or more, another meta-GGA found no magnetic order in half, and typically differed by a factor of two in the rest."}, "notes": ["The remaining notes are on the crystal's structure and ground state.", "r²SCAN puts the magnetic metals Cr, Fe and Co too low in energy beside many of their compounds, so one that has been made can seem unstable, most of all where that element is among its competing phases."], "caution": "Some of these results are doubtful; see the notes after them.", "structure": {"cell": {"a": 9.267}, "sites": [["La", "8c", 0.25, 0.25, 0.25], ["Co", "4a", 0, 0, 0], ["Ru", "4b", 0.5, 0.5, 0.5], ["Al", "24e", 0.2436, 0, 0]], "relaxed_in": "r²SCAN", "starting_structure": "a calculated one from the Alexandria database"}, "values": {"log_moment_slope_with_log_volume": null, "hydrostatic_bulk_modulus_GPa": null}, "ground_state": {"method": "r²SCAN", "program": "dft", "energy_above_hull_meV_per_atom": 117, "magnetic_order": "ferromagnetic", "kind_of_order_is_decided_in_this_method": false}, "notes_on_the_results": {"notes": ["The moments end in another state, even with no strain, so the numbers that follow may be far off, and don't count as results. With 2% less and more volume (steps of 0.02 in ln V), and the shape and atoms relaxed, in the same magnetic order, the pressure changes by +1.90 and −1.75 GPa, which is a bulk modulus of 91.3 GPa. The moments are too weak for a slope, at 0.000 μB per atom. From the squeezed cell to the stretched one, the integral of the spin density's size is 0.000, 0.000 and 0.000 μB per atom.", "Its elastic constants didn't settle whether the structure is mechanically stable, and these results are for it with its symmetry kept.", "The remaining notes are on the crystal's structure and ground state.", "The magnetic order is undecided, since the lowest states are too close to rank with confidence. DFT often gives a metal weak moments that the real one lacks, so this one's may not be real."]}, "run_times": {"this_property": ["r²SCAN relaxation in a fixed cell, 6 runs (10 atoms, 432 k-points, spin-polarised): from 6 s (2 steps) to 12 s (3 steps) on 16 vCPUs (AMD EPYC), summing to 51 s."]}}